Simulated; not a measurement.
{"material": "amorphous Ta₀.₇Si₀.₃O₁.₇₁N₀.₄₃ on 4H-SiC", "family": "amorphous insulators on GaN and silicon carbide", "design": {"channel": "4H-SiC", "host": "Ta", "guest": "Si", "share": 0.3, "nitrogen": 0.2}, "what": "one cell of amorphous Ta₀.₇Si₀.₃O₁.₇₁N₀.₄₃", "formula": "Ta23N13O58Si10", "method": "Quenched from the melt with the learned potential PET-MAD, which also gave the vibrations, and relaxed with its cell in r²SCAN (our DFT code). The gap with vibrations is from one snapshot, so its difference from the gap at rest is noisy. A gap is at Γ. It passes over one filled level for every 20 anions, and up to as many empty ones that are spread over fewer than ten atoms. The optical permittivity is from r²SCAN in VASP.", "check_against_measurements": {"summary": "Barriers for holes were compared with 18 photoemission values from three groups, mostly of simple oxides on GaN. A change of insulator within one group's values was 0.63 eV off, against 1.03 eV for predicting no change, but among the metal oxides alone it was hardly better than predicting no change. Barriers for electrons failed the same check (1.6 eV off, no better than no change), and oxynitrides, the interface's own dipole and the other properties are unchecked.", "properties": {"barrier for holes": {"bar": "missed, with an error in a change of 0.63 eV, where 0.5 was allowed and predicting no change gives 1.03", "least_change_taken_as_resolved": "0.65 eV"}}, "failed": {"barrier for electrons": "an error in a change of 1.63 eV, against a bar of 0.50 and 1.60 for predicting no change"}}, "known_limit": "Against 12 measured cases on GaN and SiC, ten of this method's conduction edges were within about 0.8 eV, as often high as low. MgO's was about 3 eV too low, and that of an oxide of Al and Ti 1.5 eV too high. So a change in the barrier for electrons between insulators was no better than predicting none.", "caveats": ["By our own rule, a cell is partly crystallised if its cations' strongest Bragg peak is over half a perfect crystal's. Glassy ones have 0.15 to 0.4 of it, and some lie between.", "The hybrid's gaps of these glasses can miss those of real films by about 2 eV either way. Silica's is 9.9 eV against a measured 8.9 (Afanas'ev and Stesmans, 2000), and MgO's barriers on GaN are 2.3 eV for holes and 0.1 for electrons, against a measured 1.2 and 2.8 (Supardan and colleagues, 2019)."], "quench_ps": 13.8, "partly_crystallised": false, "density_g_cm3": 6.251, "optical_permittivity_zz": 4.046, "gap_ev": {"r2scan": 3.23, "hse06": 4.124, "dielectric_dependent_pbe0": 4.859, "dielectric_dependent_pbe0_with_vibrations": 4.615}, "cations": {"Si": {"anions_around": 4.0, "median_bond_angstrom": 1.64}, "Ta": {"anions_around": 5.696, "median_bond_angstrom": 1.971}}, "largest_force_left_ev_angstrom": 0.049, "structure_from_learned_potential": {"lattice_angstrom": [[11.416, 0.0, 0.0], [0.0, 11.416, 0.0], [0.0, 0.0, 11.416]], "sites_fractional": [["Si", 0.3296, 0.1377, 0.9684], ["O", 0.9174, 0.7868, 0.9775], ["O", 0.1569, 0.4929, 0.8577], ["Si", 0.5326, 0.3346, 0.3088], ["O", 0.5624, 0.7752, 0.3792], ["N", 0.6545, 0.365, 0.6675], ["O", 0.1515, 0.6468, 0.6906], ["O", 0.2595, 0.8911, 0.6998], ["O", 0.6889, 0.869, 0.1436], ["O", 0.8412, 0.908, 0.463], ["O", 0.8573, 0.3556, 0.0804], ["O", 0.721, 0.9712, 0.6345], ["O", 0.7896, 0.6111, 0.9325], ["N", 0.4633, 0.4683, 0.3142], ["Ta", 0.0032, 0.9121, 0.4739], ["Si", 0.915, 0.0764, 0.2553], ["O", 0.1929, 0.6247, 0.2358], ["O", 0.7502, 0.8028, 0.8094], ["Si", 0.851, 0.7196, 0.8674], ["Ta", 0.9951, 0.3668, 0.2033], ["O", 0.6603, 0.1278, 0.7843], ["Si", 0.6507, 0.592, 0.9538], ["Ta", 0.3513, 0.0703, 0.7261], ["O", 0.3157, 0.5419, 0.0598], ["N", 0.9008, 0.0139, 0.1208], ["O", 0.3601, 0.4205, 0.8587], ["O", 0.4994, 0.6813, 0.1832], ["Ta", 0.5414, 0.8423, 0.0747], ["O", 0.6818, 0.1679, 0.0867], ["O", 0.4547, 0.4912, 0.661], ["O", 0.5809, 0.9603, 0.9692], ["O", 0.2818, 0.0805, 0.5495], ["Ta", 0.2899, 0.5298, 0.7451], ["Ta", 0.5665, 0.2546, 0.7723], ["O", 0.2937, 0.0052, 0.9156], ["Ta", 0.7374, 0.0168, 0.0655], ["N", 0.5463, 0.3173, 0.4617], ["O", 0.7133, 0.5807, 0.3063], ["Ta", 0.4095, 0.1786, 0.4673], ["Si", 0.8201, 0.5204, 0.3814], ["O", 0.1201, 0.8169, 0.4003], ["Si", 0.1541, 0.1244, 0.6107], ["Ta", 0.5583, 0.6081, 0.3413], ["Ta", 0.4378, 0.7974, 0.679], ["O", 0.3426, 0.0377, 0.3414], ["O", 0.3686, 0.1048, 0.0984], ["Ta", 0.6728, 0.9541, 0.7876], ["N", 0.8055, 0.9997, 0.9142], ["O", 0.4921, 0.9572, 0.2108], ["Ta", 0.9652, 0.6084, 0.6147], ["Ta", 0.2373, 0.4194, 0.9767], ["Ta", 0.21, 0.6795, 0.3877], ["Ta", 0.4526, 0.8968, 0.3878], ["O", 0.9063, 0.4848, 0.2754], ["O", 0.3647, 0.6788, 0.7701], ["O", 0.3834, 0.8385, 0.5255], ["O", 0.6167, 0.3172, 0.9225], ["N", 0.3491, 0.8163, 0.0563], ["N", 0.3079, 0.3108, 0.4544], ["O", 0.187, 0.784, 0.896], ["O", 0.7743, 0.4067, 0.4553], ["O", 0.6393, 0.5, 0.0584], ["N", 0.2527, 0.456, 0.6015], ["O", 0.961, 0.21, 0.2363], ["N", 0.4671, 0.2053, 0.2884], ["O", 0.0262, 0.9279, 0.8134], ["O", 0.1226, 0.9387, 0.0449], ["Ta", 0.4062, 0.4512, 0.5005], ["N", 0.2048, 0.1388, 0.7464], ["O", 0.0594, 0.0191, 0.5836], ["O", 0.9568, 0.6831, 0.7804], ["O", 0.0091, 0.0132, 0.3395], ["O", 0.1038, 0.4072, 0.0889], ["O", 0.0111, 0.7859, 0.5962], ["O", 0.7402, 0.1893, 0.5241], ["O", 0.0985, 0.3765, 0.3357], ["O", 0.0076, 0.451, 0.6095], ["O", 0.4269, 0.1646, 0.8672], ["O", 0.5842, 0.7155, 0.9779], ["O", 0.0934, 0.2368, 0.55], ["O", 0.1079, 0.5785, 0.4669], ["O", 0.7851, 0.0735, 0.3172], ["Si", 0.4192, 0.0837, 0.2265], ["Ta", 0.6974, 0.3391, 0.0709], ["O", 0.5726, 0.7114, 0.6546], ["N", 0.4983, 0.9321, 0.7528], ["O", 0.3333, 0.7822, 0.3004], ["N", 0.4577, 0.1849, 0.6453], ["Ta", 0.7182, 0.0339, 0.4731], ["O", 0.3521, 0.6094, 0.4525], ["Ta", 0.3364, 0.6814, 0.1537], ["Ta", 0.9657, 0.9409, 0.9702], ["Ta", 0.1342, 0.3893, 0.5003], ["Si", 0.6827, 0.3209, 0.527], ["N", 0.5544, 0.019, 0.4503], ["O", 0.2457, 0.2496, 0.9836], ["O", 0.6512, 0.3446, 0.2306], ["O", 0.5827, 0.5529, 0.4985], ["Si", 0.2393, 0.8864, 0.9812], ["O", 0.5991, 0.547, 0.8304], ["O", 0.8824, 0.6155, 0.4656], ["Ta", 0.6348, 0.5468, 0.6702], ["Ta", 0.1248, 0.8072, 0.7418], ["O", 0.797, 0.5788, 0.6643]]}, "structure_after_r2scan": {"lattice_angstrom": [[11.181, -0.092, -0.141], [-0.092, 11.339, 0.046], [-0.141, 0.046, 11.638]], "sites_fractional": [["Si", 0.3331, 0.136, 0.9657], ["O", 0.9193, 0.7919, 0.9834], ["O", 0.1503, 0.4895, 0.8547], ["Si", 0.532, 0.3377, 0.3099], ["O", 0.5646, 0.7792, 0.382], ["N", 0.66, 0.3674, 0.6659], ["O", 0.1456, 0.6454, 0.6891], ["O", 0.2594, 0.8913, 0.7005], ["O", 0.6908, 0.8727, 0.1453], ["O", 0.8341, 0.8997, 0.4583], ["O", 0.8557, 0.3638, 0.0837], ["O", 0.7303, 0.9728, 0.635], ["O", 0.7913, 0.6111, 0.9362], ["N", 0.4617, 0.4716, 0.3163], ["Ta", 0.9985, 0.9046, 0.4705], ["Si", 0.9138, 0.0758, 0.2573], ["O", 0.192, 0.6208, 0.2294], ["O", 0.7517, 0.8046, 0.813], ["Si", 0.8535, 0.7223, 0.874], ["Ta", 0.9986, 0.3681, 0.2051], ["O", 0.6667, 0.1314, 0.7803], ["Si", 0.6486, 0.5936, 0.954], ["Ta", 0.3504, 0.0722, 0.7256], ["O", 0.3186, 0.5369, 0.0563], ["N", 0.9025, 0.0151, 0.1233], ["O", 0.3582, 0.4212, 0.8575], ["O", 0.5043, 0.6821, 0.186], ["Ta", 0.5405, 0.8413, 0.0757], ["O", 0.6776, 0.1696, 0.092], ["O", 0.4561, 0.4896, 0.6618], ["O", 0.5764, 0.9618, 0.9724], ["O", 0.2781, 0.0806, 0.547], ["Ta", 0.2841, 0.5278, 0.7445], ["Ta", 0.5715, 0.2586, 0.7698], ["O", 0.2967, 0.0027, 0.9137], ["Ta", 0.7356, 0.0208, 0.0652], ["N", 0.5473, 0.3177, 0.4602], ["O", 0.7186, 0.5858, 0.3125], ["Ta", 0.4079, 0.1787, 0.4657], ["Si", 0.8277, 0.5226, 0.3855], ["O", 0.1085, 0.8033, 0.3985], ["Si", 0.1485, 0.1222, 0.6061], ["Ta", 0.5615, 0.6119, 0.3458], ["Ta", 0.4333, 0.7995, 0.675], ["O", 0.339, 0.0365, 0.3379], ["O", 0.3743, 0.1074, 0.0953], ["Ta", 0.6788, 0.9578, 0.783], ["N", 0.8057, 0.0057, 0.9173], ["O", 0.4915, 0.9581, 0.2138], ["Ta", 0.9624, 0.6074, 0.6257], ["Ta", 0.2337, 0.4153, 0.9726], ["Ta", 0.2096, 0.675, 0.3806], ["Ta", 0.4482, 0.8959, 0.3856], ["O", 0.9139, 0.4853, 0.2833], ["O", 0.3645, 0.6771, 0.7662], ["O", 0.3773, 0.8397, 0.5218], ["O", 0.623, 0.3172, 0.9202], ["N", 0.3485, 0.8117, 0.058], ["N", 0.3052, 0.3108, 0.4571], ["O", 0.1878, 0.7819, 0.894], ["O", 0.7789, 0.4081, 0.4568], ["O", 0.6305, 0.5011, 0.0563], ["N", 0.2538, 0.4525, 0.6016], ["O", 0.9561, 0.2115, 0.2357], ["N", 0.4613, 0.2084, 0.2899], ["O", 0.0249, 0.93, 0.8176], ["O", 0.1284, 0.9397, 0.0454], ["Ta", 0.4083, 0.4531, 0.502], ["N", 0.2009, 0.1378, 0.7403], ["O", 0.0553, 0.0109, 0.5825], ["O", 0.9611, 0.6886, 0.7901], ["O", 0.0098, 0.0124, 0.343], ["O", 0.1061, 0.4029, 0.088], ["O", 0.0062, 0.7845, 0.6003], ["O", 0.7446, 0.1907, 0.5258], ["O", 0.1072, 0.3645, 0.3321], ["O", 0.0095, 0.4529, 0.6063], ["O", 0.4283, 0.1661, 0.8642], ["O", 0.5838, 0.7174, 0.9787], ["O", 0.0828, 0.2321, 0.5446], ["O", 0.1168, 0.5588, 0.4465], ["O", 0.7835, 0.073, 0.3197], ["Si", 0.418, 0.0846, 0.2259], ["Ta", 0.6939, 0.3424, 0.0726], ["O", 0.5705, 0.7144, 0.6509], ["N", 0.5025, 0.9333, 0.7489], ["O", 0.3341, 0.7789, 0.2971], ["N", 0.4579, 0.1876, 0.6454], ["Ta", 0.7204, 0.035, 0.4741], ["O", 0.3557, 0.6106, 0.4537], ["Ta", 0.3376, 0.6731, 0.1518], ["Ta", 0.9663, 0.948, 0.9739], ["Ta", 0.1334, 0.3857, 0.497], ["Si", 0.6867, 0.3225, 0.5288], ["N", 0.5531, 0.0211, 0.4522], ["O", 0.2429, 0.2443, 0.9761], ["O", 0.6484, 0.3485, 0.23], ["O", 0.5859, 0.5531, 0.5008], ["Si", 0.2403, 0.8837, 0.9802], ["O", 0.5976, 0.5501, 0.8301], ["O", 0.8893, 0.6178, 0.4722], ["Ta", 0.6308, 0.5501, 0.6733], ["Ta", 0.1174, 0.8108, 0.7446], ["O", 0.7981, 0.5812, 0.6729]]}, "run_times": ["r²SCAN and HSE06 on the channel's crystal in our DFT code (8 atoms): 8 s on 16 vCPUs (Intel Xeon).", "melt, quench and vibrations of the glass with PET-MAD, 6 runs (104 atoms): 2,052 to 2,814 s each on 4 vCPUs (AMD EPYC).", "r²SCAN relaxation of the glass in our DFT code, 6 runs (104 atoms): 312 to 762 s each on 16 vCPUs (Intel Xeon).", "levels of the glass in our DFT code, once with HSE06 and twice with dielectric-dependent PBE0, 6 runs (104 atoms): 174 to 1,198 s each on 16 vCPUs (AMD EPYC, Intel Xeon).", "melt and quench of the insulator on the channel with PET-MAD, 10 runs (273 atoms): 737 to 3,133 s each on 16 vCPUs (AMD EPYC, Intel Xeon).", "r²SCAN relaxation of the stack in our DFT code, 10 runs (369 atoms): 167 to 811 s each on 16 vCPUs (Intel Xeon)."]}